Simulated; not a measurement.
{"formula": "Ba2AgZn2", "space_group": "C2/m", "property": "plasma frequency and Fermi velocity", "method": {"name": "r²SCAN", "program": "The DFT code and BoltzTraP2 26.3.1", "known_error": "In our tests on 28 metals, its plasma frequencies missed the measured ones by 13% in the median and were mostly too high, most of all in the magnets Fe and FeSn, at 1.7 and 2.6 times the measured."}, "notes": ["BoltzTraP2 interpolated the bands from 1412 irreducible k-points. The sums over the Fermi surface are at 300 K, without spin–orbit coupling. The plasma frequency is Drude's, unscreened. All electrons are taken to have one mean free path λ, which isn't calculated. Correlations that make electrons heavier are left out."], "values": {"plasma_frequency_eV": 2.61, "rms_fermi_velocity_1e5_m_per_s": 3.22, "resistivity_times_mean_free_path_1e-16_ohm_m2": 25.3, "lowest_plasma_frequency_eV": 2.14, "highest_plasma_frequency_eV": 2.92, "resistivity_times_mean_free_path_along_best_axis_1e-16_ohm_m2": 21.7, "resistivity_times_mean_free_path_along_worst_axis_1e-16_ohm_m2": 33.7}, "structure": {"cell": {"a": 12.012, "b": 4.77, "c": 12.256, "beta": 115.71}, "sites": [["Ba", "4i", 0.0984, 0, 0.3897], ["Ba", "4i", 0.298, 0, 0.8567], ["Ag", "4i", 0.4277, 0, 0.1775], ["Zn", "4i", 0.0398, 0, 0.9176], ["Zn", "4i", 0.3985, 0, 0.3893]], "relaxed_in": "r²SCAN", "starting_structure": "a calculated one from the Alexandria database"}, "ground_state": {"method": "r²SCAN", "program": "dft", "energy_above_hull_meV_per_atom": 35, "magnetic_order": "none"}, "notes_on_the_results": {"notes": ["The plasma frequency is 2.92 eV along b, 2.70 at 10° from the normal to the ab plane and 2.14 at 10° from a, with a root mean square of 2.61. On their own k-mesh, these sums have 0.79 states per eV and atom at the Fermi level.", "The resistivity times λ is 21.7 × 10⁻¹⁶ Ω m² along b, 23.4 at 12° from the normal to the ab plane and 33.7 at 12° from a, with a harmonic mean of 25.3."]}, "run_times": {"this_property": ["r²SCAN single point with band energies, 7 runs (10 atoms, 180 k-points): from 11 s (bands at 69 k-points) to 71 s (bands at 1,412 k-points) on 16 vCPUs (AMD EPYC), summing to 3.7 min.", "BoltzTraP2, band interpolation and Boltzmann transport, 4 runs (10 atoms): from 2 s (7 bands, 69 irreducible k-points) to 9 s (8 bands, 1,412 irreducible k-points) on 4 vCPUs (Intel Xeon), summing to 18 s.", "Together these used 61 vCPU-minutes."]}}